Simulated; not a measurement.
{"formula": "Sc4Bi2O", "space_group": "I4/mmm", "property": "electric field gradients and quadrupole couplings", "method": {"name": "r²SCAN", "program": "dft", "known_error": "In our tests on 74 crystals, 83 quadrupole couplings of various elements lay typically 10% from the measured ones, and within 25% four times in five, though small ones can be far off."}, "notes": ["The gradients are for atoms at rest. Vzz is the tensor's principal value of largest size. A coupling is the size of eQVzz/h, for the isotope's tabulated quadrupole moment Q (Stone, IAEA, INDC(NDS)-0833, 2021, and for Bi arXiv:2503.19488). A site's number counts its element's sites in the structure's order. The gradients are calculated with harder PAW data than usual, which can change the gradients at elements other than Bi by about a tenth.", "Spin–orbit coupling is left out, which can move the gradients at and beside Bi. In our tests it moved some heavy elements' by next to nothing, and Bi's in Bi₂Se₃ by over half."], "caution": "Some of these results are doubtful; see the notes after them.", "structure": {"cell": {"a": 4.22, "c": 16.584}, "sites": [["Sc", "4c", 0, 0.5, 0], ["Sc", "4e", 0, 0, 0.1813], ["Bi", "4e", 0, 0, 0.3619], ["O", "2a", 0, 0, 0]], "relaxed_in": "r²SCAN", "starting_structure": "a calculated one from the Alexandria database"}, "values": {"sites": {"Sc1": {"Vzz_1e21_V_per_m2": -6.61, "asymmetry": 0.26, "isotope": "45Sc", "quadrupole_coupling_size_MHz": 35.2, "highest_NQR_line_MHz": 7.49}, "Sc2": {"Vzz_1e21_V_per_m2": -0.05, "asymmetry": 0.0, "isotope": "45Sc", "quadrupole_coupling_size_MHz": 0.271, "highest_NQR_line_MHz": 0.058}, "Bi": {"Vzz_1e21_V_per_m2": 7.04, "asymmetry": 0.0, "Vzz_axis": "along c (towards a neighbouring Sc)", "isotope": "209Bi", "quadrupole_coupling_size_MHz": 71.8, "highest_NQR_line_MHz": 12.0}, "O": {"Vzz_1e21_V_per_m2": 3.13, "asymmetry": 0.0, "isotope": "17O", "quadrupole_coupling_size_MHz": 1.94, "highest_NQR_line_MHz": 0.581}}}, "ground_state": {"method": "r²SCAN", "program": "dft", "energy_above_hull_meV_per_atom": 104, "magnetic_order": "none"}, "notes_on_the_results": {"notes": ["By Löwdin's projections, Bi's p orbital along the axis of Vzz holds 1.34 electrons, and the two across it 1.37 each on average. These counts move charge from anions to cations, so they compare only between sites with like neighbours, and to about 0.03 electron. In our tests an imbalance of under 0.2 electron followed the gradient poorly.", "At Sc1, Sc2 and O, a coarser mesh of k-points may change the gradient by up to a quarter, or by 0.04 × 10²¹ V/m² where it is small."]}, "run_times": {"this_property": ["r²SCAN single point with electric field gradients (7 atoms, 2,700 k-points, 800 eV cutoff): 25 s on 16 vCPUs (AMD EPYC).", "r²SCAN single point with electric field gradients (7 atoms, 1,600 k-points, 800 eV cutoff): 40 s on 4 vCPUs (AMD EPYC).", "r²SCAN single point (7 atoms, 576 k-points): 17 s on 4 vCPUs (AMD EPYC).", "Together these used 10 vCPU-minutes."]}}